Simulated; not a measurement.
{"formula": "ZrO2", "space_group": "Pca2_1", "property": "point defect", "of": {"defect": "P on O's site", "site": ["O", "4a", 0.1342, 0.4323, 0.3582]}, "method": {"name": "DD-RSH-CAM supercell at one k-point, with the atoms relaxed from where r²SCAN left them after a search in PBEsol, and corrected for its size, with r²SCAN's changes of energy in a larger supercell of 192 atoms", "program": "VASP 6.6.1, with our DFT code for the band gap and the permittivities, and pydefect 0.10.1 for the correction", "known_error": "This sort of defect wasn't checked systematically, but donors' levels deeper than 0.1 eV were 0.4 eV from measured ones on average, and anion vacancies' 0.2 eV; those tests had no larger supercell and no relaxation in the hybrid. This method failed a later check on impurities of many sorts, though it would have passed without the cases in Ge. It missed 6 of 24 measured levels, and we allowed at most a fifth. With each missed one put at a band edge, it was off by 19% of the gap on average, and a guess of mid-gap by 28%. That leaves out 82 more, which it hadn't settled or hadn't been run for. Of the 17 in hosts other than Ge it missed 3, and was off by 14%, against that guess's 25%."}, "notes": ["The remaining notes are on the crystal's structure and ground state.", "The gap in r²SCAN is typically 20 to 30% too narrow, by our tests."], "caution": "Some of these results are doubtful; see the notes after them.", "structure": {"cell": {"a": 5.287, "b": 5.073, "c": 5.098}, "sites": [["Zr", "4a", 0.0306, 0.2336, 0], ["O", "4a", 0.1342, 0.4323, 0.3582], ["O", "4a", 0.2294, 0.9637, 0.7512]], "relaxed_in": "r²SCAN", "starting_structure": "a calculated one from the Materials Project"}, "values": {"host_band_gap_eV": 6.44, "stable_charges": [3, 1, -1], "further_charges_may_be_stable": true, "transition_levels": [{"charges": "+3/+1", "above_valence_band_eV": 3.61, "below_conduction_band_eV": 2.83}, {"charges": "+1/-1", "above_valence_band_eV": 3.93, "below_conduction_band_eV": 2.51}]}, "ground_state": {"method": "r²SCAN", "program": "our DFT code", "energy_above_hull_meV_per_atom": 17, "magnetic_order": "none"}, "notes_on_the_results": {"notes": ["Charges from +3 to −1 were calculated, in a supercell of 96 atoms whose images lie 10.6 Å apart. There, at one mean-value k-point, away from Γ, VASP relaxed 69 defect structures with PBEsol, and then, with r²SCAN, the best at each charge that the defect held. A relaxation stops, often at its first step in the second functional, once it is predicted to gain under 4 meV more in the first or 8 meV in the second, and that gain is counted. One that runs out of steps may have up to 50 meV left. The size correction (after Kumagai and Oba) uses a static permittivity of 22 to 28 by axis. Each of two sites of O had its own search through the charges. The numbers here are for the site O1, on which the defect costs least in r²SCAN, to within 0.05 eV, at a charge of +1.", "VASP then relaxed the perfect cell and five of the defect's structures in DD-RSH-CAM, on the same lattice. The perfect cell's atoms moved by up to 0.06 Å, which gained 0.17 eV, and the defect's structures were given the same moves beforehand. The valence-band top is the perfect cell's highest level, moved by r²SCAN's step from its k-point to the true top. The gap of 6.44 eV is DD-RSH-CAM's by our DFT code on r²SCAN's structure, plus the 0.04 eV by which relaxing widened it at the cell's k-point. DD-RSH-CAM's share of exact exchange falls from 100% at short range to 20% at long range, which is the inverse of the crystal's electronic permittivity, and is half way between at 0.3 Å. Where a band edge is made of d levels whose shell isn't full, DD-RSH-CAM's gap can be far too wide: by 1 to 3 eV in the monoxides from MnO to NiO (Liu et al., 2020, J. Phys.: Condens. Matter 32, 015502). In our tests it is 0.7 eV too wide in TiO₂, whose shell is empty, and in LiCoO₂, whose cobalt has no moment, it is 6.5 eV where HSE06 gives 4.2.", "With r²SCAN, VASP also relaxed the states that are stable or nearly so in a larger supercell, of 192 atoms whose images lie 14.4 Å apart, and corrected them likewise. That changed their energies by +0.11 eV at +3, 0.00 eV at +2, +0.02 eV at +1, +0.01 eV at 0 and +0.01 eV at −1. DD-RSH-CAM wasn't run in that cell, and its energies at those charges are given the same changes.", "As the Fermi level rises through the gap, the defect's charge goes from +3 to +1, then −1. (+3/+1) lies 3.61 eV above the valence-band top and 2.83 eV below the conduction-band bottom. It takes more than one electron at once (negative U), and there the charge +2 lies 0.52 eV higher. (+1/−1) lies 3.93 eV above the valence-band top and 2.51 eV below the conduction-band bottom. It takes more than one electron at once (negative U), and there the charge 0 lies 0.23 eV higher.", "Counting from the valence-band top, the study from r²SCAN's energies, in HSE06's gap of 5.5 eV, has (+3/+1) at 2.83 eV; (+1/−1) at 3.21 eV. That puts (+3/+1) 2.66 eV and (+1/−1) 2.29 eV below HSE06's conduction-band bottom.", "At a charge of −1, it has 4 Zr at 2.39 to 2.84 Å and 5 O at 2.64 to 2.86 Å, where O had 3 Zr at 2.04 to 2.17 Å and 5 O at 2.54 to 3.01 Å, and lies 0.6 Å off the site. At a charge of +1, it has 1 O at 1.70 Å, where O had 3 Zr at 2.04 to 2.17 Å (of which 3 Zr are now 2.48 to 2.55 Å away), and lies 0.8 Å off the site. At a charge of +3, it has 2 O at 1.62 Å and 1 Zr at 2.36 Å, where O had 3 Zr at 2.04 to 2.17 Å (of which 2 Zr are now 2.48 to 3.42 Å away), and lies 1.2 Å off the site.", "The defect's own relaxation in DD-RSH-CAM gained 0.09 eV at +3, 0.11 eV at +2, 0.11 eV at +1, 0.07 eV at 0 and 0.07 eV at −1.", "The following capture's numbers are only for information, and aren't settled, since one of its two states isn't counted as stable. At a charge of −1 the defect can capture a hole from the valence-band top, which frees 3.71 eV. The atoms then move, by 2.1 amu^½ Å in mass-weighted distance, and give 0.85 eV to phonons, so the emission peaks at 2.86 eV. Of that relaxation, 0.31 eV is the correction for the cell's size, mostly for the ions' polarisation beyond it. The motion and its forces are only those within the cell. By the forces that set off that motion, the phonons' mean energy is 61 meV, and so the Huang–Rhys factor is 14. That makes the band 0.53 eV wide at half its height in the cold, and 0.59 eV at 300 K. The two states' parabolas cross 2.4 eV up, which is the classical barrier to capture without light. Any error in DD-RSH-CAM's gap passes into these energies. This capture is at the level (0/−1), 3.71 eV above the valence-band top and 2.74 eV below the conduction-band bottom. That isn't among the levels above, since the state at a charge of 0 misses being stable by 0.23 eV where it comes nearest. In that state, with one unpaired electron and 52% of the atoms' spin on one P, it has 3 Zr at 2.41 to 2.53 Å and 5 O at 2.63 to 2.85 Å, where O had 3 Zr at 2.04 to 2.17 Å and 4 O at 2.54 to 3.01 Å, and lies 0.5 Å off the site.", "The levels on the other site are only for information, and are from r²SCAN's energies in the first supercell, counted from HSE06's valence-band top. On O2 it costs 0.05 eV less in mid-gap, and has (+3/+1) at 3.15 eV; (+1/−1) at 3.35 eV.", "No charge more positive than +3 was calculated, though it may reach one, so a level may be missing. Only the nearest neighbours are listed, so longer bonds may be left out. An element's sites are numbered in the order in which the structure lists them.", "The functionals r²SCAN, HSE06 and DD-RSH-CAM agree that this defect can turn positive (a donor level) or negative (an acceptor level), and that it is stable at a charge of +3, +1 and −1. A level counts here however deep it is, and needn't dope the crystal. Further charges may be stable in each. Of the levels that can be compared, (+3/+1) differs most: r²SCAN, HSE06 and DD-RSH-CAM put it 51%, 53% and 56% of the way up their gaps, and differ by 5% of the gap. These results aren't independent: each hybrid starts from r²SCAN's structures and spins and tries no other charge, and r²SCAN takes HSE06's band edges.", "The remaining notes are on the crystal's structure and ground state.", "The crystal lies 17 meV per atom above another structure of this formula, a measured one (COD 2300296) in space group P2_1/c."]}, "run_times": {"this_property": ["Our DFT code, r²SCAN DFPT permittivity and Born charges with their ground state (12 atoms, 72 k-points, further k-points of its own for the field's response): 13 s on 16 vCPUs (Intel Xeon).", "Our DFT code, RPA@r²SCAN dielectric matrix at one q-point with its ground state (12 atoms, 4 k-points, 1,227 empty bands, 150 eV screening cutoff): 19 s on 16 vCPUs (AMD EPYC).", "Our DFT code, DD-RSH-CAM single point (12 atoms, 36 k-points): 30 s on 16 vCPUs (Intel Xeon).", "Our DFT code, DD-RSH-CAM's screened stand-in single point with band energies (12 atoms, 36 k-points, bands at 8 k-points): 47 s on 16 vCPUs (Intel Xeon).", "Our DFT code, r²SCAN single point (12 atoms, 72 k-points): 4 s on 4 vCPUs (AMD EPYC).", "Our DFT code, HSE06 single point with band energies (12 atoms, 36 k-points, bands at 8 k-points): 55 s on 16 vCPUs (Intel Xeon).", "Our DFT code, r²SCAN single point with band energies (12 atoms, 128 k-points, bands at 4 k-points): 6 s on 4 vCPUs (AMD EPYC).", "Our DFT code, r²SCAN DFPT Γ-point phonons, permittivity and Born charges with their ground state (12 atoms, 72 k-points, further k-points of its own for the field's response): 13 s on 16 vCPUs (AMD EPYC).", "pydefect, finite-size charge corrections, 80 runs: 1 to 3 s each on 4 vCPUs, summing to 2.7 min.", "Its runs, timed or not, include those on the perfect crystal, and the semilocal search for the defect's structures."]}}